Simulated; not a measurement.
{"formula": "LiAg2SbCl6", "space_group": "R3", "property": "relaxed structure and formation energy", "method": {"name": "r²SCAN", "program": "dft", "known_error": "On oxides and halides in our tests, it missed measured formation enthalpies by 0.07 eV per atom and volumes by 1% on average. Its competing phases and elements may have used any of our builds. Put on one zero, their energies agreed within 0.13 meV per atom in nine of ten, but about one magnetic run in fifty ended in another state."}, "notes": ["The values with spin–orbit coupling rest on a further run, with no atom moved. All the others leave it out.", "The hull is built from a list of measured and predicted phases of these elements, in the same method. Most of those were relaxed by a learned potential and then loosely by DFT, which in a few left the potential's cell as it was.", "In our tests the cohesive energies of 22 transition metals missed by 0.4 eV per atom on average, and a compound carries its elements' errors in proportion.", "A label such as Ag1 counts that element's sites, in the structure's order.", "The formation energy is relative to bcc Li, fcc Ag, rhombohedral Sb and Cl₂ molecules.", "Our list of phases has no other structure of this formula, so none was compared.", "r²SCAN puts Cu's and Ag's filled d levels too high, so such a compound's gap is typically 1 to 2 eV too narrow, and can close.", "With spin–orbit coupling a gap in r²SCAN is usually too narrow, so it needn't be nearer the real one than the gap without."], "caution": "Some of these results are doubtful; see the notes after them.", "structure": {"cell": {"a": 6.811, "c": 17.917}, "sites": [["Li", "3a", 0, 0, 0], ["Ag", "3a", 0, 0, 0.2053], ["Ag", "3a", 0, 0, 0.7143], ["Sb", "3a", 0, 0, 0.5034], ["Cl", "9b", 0.0119, 0.6425, 0.2589], ["Cl", "9b", 0.0202, 0.3753, 0.7561]], "relaxed_in": "r²SCAN", "before_relaxation": {"source": "a calculated one from the Alexandria database", "space_group": "R3", "cell": {"a": 6.898, "c": 18.131}, "sites": [["Li", "3a", 0, 0, 0], ["Ag", "3a", 0, 0, 0.2061], ["Ag", "3a", 0, 0, 0.74], ["Sb", "3a", 0, 0, 0.5035], ["Cl", "9b", 0.0099, 0.6405, 0.2534], ["Cl", "9b", 0.0177, 0.3767, 0.7524]]}}, "values": {"formation_energy_eV_per_atom": -1.045, "energy_above_hull_meV_per_atom": 42, "cohesive_energy_eV_per_atom": 2.81, "band_gap_eV": 3.34, "gap_is_direct": false, "least_direct_gap_eV": 3.46, "density_g_per_cm3": 3.86, "volume_Å3_per_atom": 23.99, "magnetic_order": "none", "formation_energy_with_spin_orbit_eV_per_atom": -1.039, "band_gap_with_spin_orbit_eV": 3.09, "least_direct_gap_with_spin_orbit_eV": 3.15, "dimensions_of_bonding": 3, "is_polar": true, "nearest_neighbours_Å": {"Ag–Cl": 2.6, "Li–Cl": 2.61, "Sb–Cl": 2.64}, "neighbours": {"Li": "6 Cl at 2.61 Å [LiCl₆ octahedron, angles 86 to 96°]", "Ag1": "6 Cl (3 at 2.66 and 3 at 2.93 Å) [AgCl₆ octahedron, uneven bonds, angles 75 to 108°]", "Ag2": "6 Cl (3 at 2.60 and 3 at 3.04 Å) [AgCl₆ octahedron, uneven bonds, angles 74 to 112°]", "Sb": "6 Cl (3 at 2.64 and 3 at 2.70 Å) [SbCl₆ octahedron, angles 88 to 94°]", "Cl1": "1 Li at 2.61 Å, 1 Sb at 2.64 Å and 2 Ag at 2.66 and 3.04 Å", "Cl2": "2 Ag at 2.60 and 2.93 Å, 1 Li at 2.61 Å and 1 Sb at 2.70 Å"}, "shortest_distances_of_other_pairs_Å": {"Li–Ag": 3.68, "Ag–Sb": 3.78}, "lowest_mixture_of_other_formulas": [{"formula": "AgCl", "space_group": "Fm-3m", "share_of_atoms": 0.4, "formation_energy_eV_per_atom": -0.642, "structure_is_from": "the Materials Project"}, {"formula": "SbCl3", "space_group": "Pnma", "share_of_atoms": 0.4, "formation_energy_eV_per_atom": -1.04, "structure_is_from": "the Materials Project"}, {"formula": "LiCl", "space_group": "Fm-3m", "share_of_atoms": 0.2, "formation_energy_eV_per_atom": -2.071, "structure_is_from": "the Materials Project"}], "energy_above_that_mixture_meV_per_atom": 42}, "notes_on_the_results": {"notes": ["DFT reaches this structure both by itself and after a learned potential has taken the relaxation's first steps. No distortion of lower symmetry was looked for, except any that an order of spins or orbitals brings, so the crystal may be unstable against one.", "The crystal's relaxation moved far from the starting structure.", "Through its 6 Cl, Li shares a face with 1 Ag, edges with 3 Ag, and corners with 3 Ag and 6 Sb. Through its 6 Cl, Ag1 shares a face with 1 Li, edges with 3 Sb, and corners with 3 Li and 6 Ag (Ag–Cl–Ag 122 to 124°). Through its 6 Cl, Ag2 shares a face with 1 Sb, edges with 3 Li, and corners with 6 Ag (Ag–Cl–Ag 122 to 124°) and 3 Sb. Through its 6 Cl, Sb shares a face with 1 Ag, edges with 3 Ag, and corners with 6 Li and 3 Ag.", "No moments survive from a start with parallel spins.", "The band gap is indirect, from the zone-boundary point k = (0, 0.5, 1) to a point near k = (0, 0, 0.67). The least direct gap lies at a point near k = (0, 0, 0.33). Here k is in the reciprocal axes of the conventional cell."]}, "run_times": {"relaxation_and_ground_state": ["The learned potential PET-MAD, first guess at the structure, which DFT may not use (10 atoms): 10 s on 4 vCPUs (Intel Xeon).", "r²SCAN single point, 4 runs (10 atoms): from 6 s (3×3×3 k-mesh) to 24 s (196 k-points) on 4 vCPUs (Intel Xeon), summing to 65 s.", "r²SCAN relaxation, 2 runs (10 atoms): 21 s (50 k-points, 6 steps) and 22 s (3×3×3 k-mesh, 9 steps) on 4 vCPUs (Intel Xeon).", "r²SCAN single point with band energies, 3 runs (10 atoms, 50 k-points): from 11 s (bands at 15 k-points) to 19 s (bands at 38 k-points) on 4 vCPUs (Intel Xeon), summing to 49 s.", "r²SCAN+SOC single point with band energies, 2 runs (10 atoms, 3×3×3 k-mesh): 6 s (bands at 9 k-points) and 9 s (with a search for the band edges over many further k-points) on 16 vCPUs (Intel Xeon).", "Together these used 15 vCPU-minutes."]}}